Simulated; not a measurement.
{"series": "Wet etching by H₂O₂, keeping its O–O bond, with 3 further water molecules: Si(OSiH₃)₂R–OSiH₃", "what_changes": "the group R on the centre", "about": "These values are gathered from the members' own records, and the series may have further members that aren't given here. A pair of members is compared in the methods that have both. The methods disagree on it if two put it in opposite orders, each by more than any stated margin, and it's otherwise too close to tell if one is within that margin. Signs are counted likewise. A percentage is null where the mean size is within the margin. Agreement between methods doesn't show that they're right.", "quantities": [{"quantity": "the free-energy barrier at 25 °C, in kJ/mol, as the largest rise from the separate reactants, their complex or an intermediate", "methods_and_checks": ["Each cluster is a free molecule, whose name gives the bond that breaks after a dash, or as atoms 1 and 2 of its SMILES, and one step's rate isn't a film's etch rate. The functionals' values are def2-TZVPD single points by PySCF 2.15.1, in SMD water unless another continuum is named, on B3LYP-D4's structures, which a learned potential proposed, and with B3LYP-D4's vibrations. Any CCSD(T) is Psi4 1.11's DLPNO, with MP2's correction to the basis limit and ωB97M-V's solvation. The separate reactants are the cluster alone, and the etchant with its waters, each at 1 mol/L but for water, which is pure. Every method's barrier is along the path whose top is the lowest found by ωB97M-V, though it may start from a minimum beside that path, and every method's highest free energy is on that same path, which needn't be the lowest by the other methods. These calculations missed their check against measurements. ωB97M-V's barriers are 13 kJ/mol (17%) off on average for molecules in water, and order 49 of 53 clearly different pairs rightly, but its differences are about as far off as the measured ones are large. Against films' etch rates it's 27 kJ/mol (30%) off for Si, Ge and their compounds, and 44 (54%) too low for metals' oxides. It orders only 24 of 35 clear pairs of films rightly, and wrongly makes nitride faster than silica in dilute HF, and Ge slower than Si in H₂O₂."], "members": [{"member": "Si(OSiH₃)₂(OH)–OSiH₃", "note": "Associative.", "ωB97M-V": 84.6, "PBE0-D3(BJ)": 91.5, "r²SCAN-D4": 81.0, "LC-ωPBE-D3(BJ)": 92.3, "ωB97M-V in C-PCM": 87.2}, {"member": "Si(OSiH₃)₂F–OSiH₃", "note": "Associative.", "ωB97M-V": 80.2, "PBE0-D3(BJ)": 85.3, "r²SCAN-D4": 76.7, "LC-ωPBE-D3(BJ)": 86.6, "ωB97M-V in C-PCM": 80.9}, {"member": "Si(OSiH₃)₂(CH₃)–OSiH₃", "note": "Associative.", "ωB97M-V": 110.8, "PBE0-D3(BJ)": 107.7, "r²SCAN-D4": 96.6, "LC-ωPBE-D3(BJ)": 112.7, "ωB97M-V in C-PCM": 116.2}], "agreement": {"margin": 4.0, "all methods": {"on_each_member's_sign": {"agree": 3, "disagree": 0}, "on_each_pair's_order": {"agree": 3, "disagree": 0}}, "PBE0-D3(BJ) against ωB97M-V": {"on_each_member's_sign": {"agree": 3, "disagree": 0}, "on_each_pair's_order": {"agree": 3, "disagree": 0}, "mean_difference": 2.97, "mean_absolute_difference_as_percent_of_the_mean_size": 5.5, "mean_absolute_difference_in_changes_between_members_as_percent_of_their_mean_size": 32.7}, "r²SCAN-D4 against ωB97M-V": {"on_each_member's_sign": {"agree": 3, "disagree": 0}, "on_each_pair's_order": {"agree": 3, "disagree": 0}, "mean_difference": -7.1, "mean_absolute_difference_as_percent_of_the_mean_size": 7.7, "mean_absolute_difference_in_changes_between_members_as_percent_of_their_mean_size": 35.0}, "LC-ωPBE-D3(BJ) against ωB97M-V": {"on_each_member's_sign": {"agree": 3, "disagree": 0}, "on_each_pair's_order": {"agree": 3, "disagree": 0}, "mean_difference": 5.33, "mean_absolute_difference_as_percent_of_the_mean_size": 5.8, "mean_absolute_difference_in_changes_between_members_as_percent_of_their_mean_size": 19.0}, "ωB97M-V in C-PCM against ωB97M-V": {"on_each_member's_sign": {"agree": 3, "disagree": 0}, "on_each_pair's_order": {"agree": 3, "disagree": 0}, "mean_difference": 2.9, "mean_absolute_difference_as_percent_of_the_mean_size": 3.2, "mean_absolute_difference_in_changes_between_members_as_percent_of_their_mean_size": 15.4}}}, {"quantity": "the path's highest free energy above the separate reactants at 25 °C, in kJ/mol", "methods_and_checks": ["Each cluster is a free molecule, whose name gives the bond that breaks after a dash, or as atoms 1 and 2 of its SMILES, and one step's rate isn't a film's etch rate. The functionals' values are def2-TZVPD single points by PySCF 2.15.1, in SMD water unless another continuum is named, on B3LYP-D4's structures, which a learned potential proposed, and with B3LYP-D4's vibrations. Any CCSD(T) is Psi4 1.11's DLPNO, with MP2's correction to the basis limit and ωB97M-V's solvation. The separate reactants are the cluster alone, and the etchant with its waters, each at 1 mol/L but for water, which is pure. Every method's barrier is along the path whose top is the lowest found by ωB97M-V, though it may start from a minimum beside that path, and every method's highest free energy is on that same path, which needn't be the lowest by the other methods. These calculations missed their check against measurements. ωB97M-V's barriers are 13 kJ/mol (17%) off on average for molecules in water, and order 49 of 53 clearly different pairs rightly, but its differences are about as far off as the measured ones are large. Against films' etch rates it's 27 kJ/mol (30%) off for Si, Ge and their compounds, and 44 (54%) too low for metals' oxides. It orders only 24 of 35 clear pairs of films rightly, and wrongly makes nitride faster than silica in dilute HF, and Ge slower than Si in H₂O₂."], "members": [{"member": "Si(OSiH₃)₂(OH)–OSiH₃", "ωB97M-V": 84.6, "PBE0-D3(BJ)": 91.5, "r²SCAN-D4": 81.0, "LC-ωPBE-D3(BJ)": 92.3, "ωB97M-V in C-PCM": 87.2}, {"member": "Si(OSiH₃)₂F–OSiH₃", "ωB97M-V": 80.2, "PBE0-D3(BJ)": 85.3, "r²SCAN-D4": 76.7, "LC-ωPBE-D3(BJ)": 86.6, "ωB97M-V in C-PCM": 80.9}, {"member": "Si(OSiH₃)₂(CH₃)–OSiH₃", "ωB97M-V": 110.8, "PBE0-D3(BJ)": 107.7, "r²SCAN-D4": 96.6, "LC-ωPBE-D3(BJ)": 112.7, "ωB97M-V in C-PCM": 116.2}], "agreement": {"margin": 4.0, "all methods": {"on_each_member's_sign": {"agree": 3, "disagree": 0}, "on_each_pair's_order": {"agree": 3, "disagree": 0}}, "PBE0-D3(BJ) against ωB97M-V": {"on_each_member's_sign": {"agree": 3, "disagree": 0}, "on_each_pair's_order": {"agree": 3, "disagree": 0}, "mean_difference": 2.97, "mean_absolute_difference_as_percent_of_the_mean_size": 5.5, "mean_absolute_difference_in_changes_between_members_as_percent_of_their_mean_size": 32.7}, "r²SCAN-D4 against ωB97M-V": {"on_each_member's_sign": {"agree": 3, "disagree": 0}, "on_each_pair's_order": {"agree": 3, "disagree": 0}, "mean_difference": -7.1, "mean_absolute_difference_as_percent_of_the_mean_size": 7.7, "mean_absolute_difference_in_changes_between_members_as_percent_of_their_mean_size": 35.0}, "LC-ωPBE-D3(BJ) against ωB97M-V": {"on_each_member's_sign": {"agree": 3, "disagree": 0}, "on_each_pair's_order": {"agree": 3, "disagree": 0}, "mean_difference": 5.33, "mean_absolute_difference_as_percent_of_the_mean_size": 5.8, "mean_absolute_difference_in_changes_between_members_as_percent_of_their_mean_size": 19.0}, "ωB97M-V in C-PCM against ωB97M-V": {"on_each_member's_sign": {"agree": 3, "disagree": 0}, "on_each_pair's_order": {"agree": 3, "disagree": 0}, "mean_difference": 2.9, "mean_absolute_difference_as_percent_of_the_mean_size": 3.2, "mean_absolute_difference_in_changes_between_members_as_percent_of_their_mean_size": 15.4}}}, {"quantity": "the free energy of the whole reaction with the neutral reagent, between separate molecules with no explicit water at 25 °C, in kJ/mol", "methods_and_checks": ["Each cluster is a free molecule, whose name gives the bond that breaks after a dash, or as atoms 1 and 2 of its SMILES, and one step's rate isn't a film's etch rate. The functionals' values are def2-TZVPD single points by PySCF 2.15.1, in SMD water unless another continuum is named, on B3LYP-D4's structures, which a learned potential proposed, and with B3LYP-D4's vibrations. Any CCSD(T) is Psi4 1.11's DLPNO, with MP2's correction to the basis limit and ωB97M-V's solvation. The separate reactants are the cluster alone, and the etchant with its waters, each at 1 mol/L but for water, which is pure.", "Against eight measured equilibria, ωB97M-V's net reactions are 28 kJ/mol (109%) too favourable for the four in which HF replaces a borate's OH, and 6 (47%) off on average for the rest."], "members": [{"member": "Si(OSiH₃)₂(OH)–OSiH₃", "ωB97M-V": 28.9, "PBE0-D3(BJ)": 32.4, "r²SCAN-D4": 26.4, "LC-ωPBE-D3(BJ)": 35.0, "CCSD(T)": 30.0, "ωB97M-V in C-PCM": 28.4}, {"member": "Si(OSiH₃)₂F–OSiH₃", "ωB97M-V": 34.8, "PBE0-D3(BJ)": 37.7, "r²SCAN-D4": 32.2, "LC-ωPBE-D3(BJ)": 40.5, "CCSD(T)": 36.0, "ωB97M-V in C-PCM": 35.1}, {"member": "Si(OSiH₃)₂(CH₃)–OSiH₃", "ωB97M-V": 27.1, "PBE0-D3(BJ)": 31.3, "r²SCAN-D4": 25.3, "LC-ωPBE-D3(BJ)": 33.8, "CCSD(T)": 28.0, "ωB97M-V in C-PCM": 27.6}], "agreement": {"margin": 4.0, "all methods": {"on_each_member's_sign": {"agree": 3, "disagree": 0}, "on_each_pair's_order": {"agree": 2, "disagree": 0, "too_close_to_tell": 1}}, "PBE0-D3(BJ) against ωB97M-V": {"on_each_member's_sign": {"agree": 3, "disagree": 0}, "on_each_pair's_order": {"agree": 2, "disagree": 0, "too_close_to_tell": 1}, "mean_difference": 3.53, "mean_absolute_difference_as_percent_of_the_mean_size": 11.7, "mean_absolute_difference_in_changes_between_members_as_percent_of_their_mean_size": 16.9}, "r²SCAN-D4 against ωB97M-V": {"on_each_member's_sign": {"agree": 3, "disagree": 0}, "on_each_pair's_order": {"agree": 2, "disagree": 0, "too_close_to_tell": 1}, "mean_difference": -2.3, "mean_absolute_difference_as_percent_of_the_mean_size": 7.6, "mean_absolute_difference_in_changes_between_members_as_percent_of_their_mean_size": 10.4}, "LC-ωPBE-D3(BJ) against ωB97M-V": {"on_each_member's_sign": {"agree": 3, "disagree": 0}, "on_each_pair's_order": {"agree": 2, "disagree": 0, "too_close_to_tell": 1}, "mean_difference": 6.17, "mean_absolute_difference_as_percent_of_the_mean_size": 20.4, "mean_absolute_difference_in_changes_between_members_as_percent_of_their_mean_size": 13.0}, "CCSD(T) against ωB97M-V": {"on_each_member's_sign": {"agree": 3, "disagree": 0}, "on_each_pair's_order": {"agree": 2, "disagree": 0, "too_close_to_tell": 1}, "mean_difference": 1.07, "mean_absolute_difference_as_percent_of_the_mean_size": 3.5, "mean_absolute_difference_in_changes_between_members_as_percent_of_their_mean_size": 3.9}, "ωB97M-V in C-PCM against ωB97M-V": {"on_each_member's_sign": {"agree": 3, "disagree": 0}, "on_each_pair's_order": {"agree": 2, "disagree": 0, "too_close_to_tell": 1}, "mean_difference": 0.1, "mean_absolute_difference_as_percent_of_the_mean_size": 1.4, "mean_absolute_difference_in_changes_between_members_as_percent_of_their_mean_size": 13.0}}}]}